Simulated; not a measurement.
{"formula": "SrGeS2", "space_group": "Pm", "property": "dielectric response", "method": {"name": "r²SCAN perturbation theory, at 0 K", "program": "dft", "known_error": "In our tests against measurements, in r²SCAN, electronic permittivities of main-group and closed-shell compounds were typically 4% too high (65 crystals), and static ones from 20 to 40 were 16% off (20, mostly measured at room temperature)."}, "notes": ["In our tests on crystals that have gaps under 1.5 eV and no Pb or Bi, the electronic permittivity was up to 40% off.", "The indices and the reflectance, at normal incidence, hold well below the gap and above the vibrations, and the polarisability is by Clausius and Mossotti's relation. A single permittivity is a mean over directions, and the single index and the reflectance follow from the mean electronic permittivity. The principal indices are listed lowest first, and the birefringence is their spread.", "Tensors have x along a and y in the plane of a and b, and a Born tensor is that of the atom at its site's listed position, with a row for each direction of the field. An element's sites are numbered in the structure's order.", "The listed frequencies are harmonic, at Γ and transverse, with each degenerate set given once. Stability away from Γ wasn't calculated.", "The static permittivity is for a cell that keeps its shape, so it leaves out any part from a piezoelectric strain."], "caution": "Some of these results are doubtful; see the notes after them.", "structure": {"cell": {"a": 4.174, "b": 4.06, "c": 5.79, "beta": 106.62}, "sites": [["Sr", "1a", 0, 0, 0], ["Ge", "1b", 0.369, 0.5, 0.4667], ["S", "1a", 0.7091, 0, 0.4406], ["S", "1b", 0.4555, 0.5, 0.873]], "relaxed_in": "r²SCAN", "starting_structure": "a calculated one from the Alexandria database"}, "values": {"static_permittivity": 22.8, "electronic_permittivity": 7.92, "ionic_permittivity": 14.9, "refractive_index": 2.81, "principal_refractive_indices": [2.528, 2.698, 3.177], "birefringence": 0.649, "reflectance_below_the_gap": 0.226, "electronic_polarisability_Å3_per_formula_unit": 15.7, "static_permittivity_tensor": [[11.4, 0, 0.5], [0, 43.6, 0], [0.5, 0, 13.3]], "electronic_permittivity_tensor": [[7.22, 0, -0.22], [0, 10.1, 0], [-0.22, 0, 6.44]], "born_charges_e": [{"site": "Sr", "mean": 2.54, "tensor": [[2.49, 0, 0.26], [0, 2.28, 0], [0.19, 0, 2.85]]}, {"site": "Ge", "mean": 2.39, "tensor": [[1.4, 0, -0.68], [0, 4.1, 0], [-0.48, 0, 1.67]]}, {"site": "S1", "mean": -2.79, "tensor": [[-2.09, 0, 0.11], [0, -4.65, 0], [0.12, 0, -1.64]]}, {"site": "S2", "mean": -2.14, "tensor": [[-1.8, 0, 0.31], [0, -1.73, 0], [0.17, 0, -2.88]]}], "infrared_active_frequencies_cm-1": [92, 98, 125, 129, 196, 224, 226, 240, 347], "permittivity_that_each_adds": [0.31, 0.15, 10.7, 1.65, 0.24, 0.32, 0.69, 0.46, 0.36], "other_optical_frequencies_cm-1": [], "highest_polar_longitudinal_frequency_cm-1": 380}, "ground_state": {"method": "r²SCAN", "program": "dft", "energy_above_hull_meV_per_atom": 68, "magnetic_order": "none"}, "notes_on_the_results": {"notes": ["The k-mesh may be coarse for the vibrations. It wasn't refined further, since a small error in their forces would change the static permittivity by under 4%.", "The least direct gap is only 1.10 eV in r²SCAN, whose gaps are usually too narrow, so the electronic permittivity and the figures that grow with it may be too large. In our tests r²SCAN's ε∞ was 7% above measurement in GaAs, but 29% in Cu₂O, whose band edge has d states.", "Of the 14.9 that the ions add to the mean permittivity, 10.7 comes from the vibration at 125 cm⁻¹ (kinetic energy 80% S and 17% Ge) and 1.65 from that at 129 cm⁻¹ (59% Sr, 22% Ge and 19% S). The lowest vibration that adds 0.1 or more is at 92 cm⁻¹ (40% Ge, 40% Sr and 21% S), and adds 0.31. The polar vibrations' mean frequency, weighted by what each adds and taken over inverse squares, is 130 cm⁻¹.", "The lowest optical vibration's kinetic energy is 40% Ge, 40% Sr and 21% S, and the highest one's 70% S and 30% Ge.", "The remaining notes are on the crystal's structure and ground state.", "At its size, the gap in r²SCAN is typically 20 to 40% too narrow, by our tests, and can be under half the real one."]}, "run_times": {"this_property": ["r²SCAN DFPT Γ-point phonons, permittivity and Born charges with their ground state (4 atoms, 240 k-points, 968-point k-mesh for the density and further k-points of its own for the field's response): 38 s on 16 vCPUs (AMD EPYC)."]}}